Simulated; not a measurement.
{"formula": "WMoSe4", "space_group": "Cmm2", "property": "point defect", "of": {"defect": "Nb on W's site"}, "method": {"name": "HSE06 supercell at one k-point, with the atoms held where r²SCAN+rVV10 left them after a search in PBEsol, and corrected for its size", "program": "VASP 6.6.1, with our DFT code for the band gap and the permittivities, and pydefect 0.10.1 for the correction", "known_error": "Only two deep acceptors' levels were checked, which were 0.06 and 0.13 eV deeper than measured."}, "notes": ["Charges from +1 to −1 were calculated, in a supercell of 48 atoms whose images lie 10.1 Å apart. There, at one mean-value k-point, away from Γ, VASP relaxed eight defect structures with PBEsol, and then, with r²SCAN+rVV10, the best at each charge that the defect held. A relaxation stops, often at its first step in the second functional, once it is predicted to gain under 4 meV more in the first or 8 meV in the second, and that gain is counted. One that runs out of steps may have up to 50 meV left. The size correction (after Kumagai and Oba) uses a static permittivity of 6.2 to 15.4 by axis.", "Where Nb has a partly filled d or f shell, its levels are less sure, since its structures and spins are r²SCAN's, and a hybrid too can misplace such a shell.", "Only the nearest neighbours are listed, so longer bonds may be left out."], "caution": "Some of these results are doubtful; see the notes after them.", "values": {"host_band_gap_eV": 1.5, "stable_charges": [0, -1], "transition_levels": [{"charges": "0/-1", "above_valence_band_eV": null, "below_conduction_band_eV": null}]}, "structure": {"cell": {"a": 3.311, "b": 13.329, "c": 5.713}, "sites": [["W", "2a", 0, 0, 0], ["Mo", "2b", 0, 0.5, 0.4978], ["Se", "4e", 0, 0.1247, 0.3323], ["Se", "4e", 0, 0.3756, 0.8327]], "relaxed_in": "r²SCAN+rVV10", "starting_structure": "a calculated one from the Open Quantum Materials Database"}, "ground_state": {"method": "r²SCAN+rVV10", "program": "our DFT code", "energy_above_hull_meV_per_atom": 6, "magnetic_order": "none"}, "notes_on_the_results": {"notes": ["VASP then ran HSE06 on two of the defect's structures and on the perfect cell, with the atoms held. Those are the states that were stable in r²SCAN or might become so, and the hybrid hasn't tested any other charge. The valence-band top is the perfect cell's highest level, moved by r²SCAN's step from its k-point to the true top, and the gap of 1.5 eV is HSE06's by our DFT code. These values leave out spin–orbit coupling, which narrows the ground state's gap by 0.04 eV.", "A carrier is widely spread in the hybrid. In so small a cell its exchange with itself and the size correction then make its level too deep, so that isn't settled. In our tests such acceptors came out 0.15 to 0.35 eV deeper than measured.", "As the Fermi level rises through the gap, the defect's charge goes from 0 to −1. (0/−1) isn't settled, and came out 0.22 eV above the valence-band top and 1.28 eV below the conduction-band bottom. No positive state was found to be stable in the gap.", "Counting from the valence-band top, the study from r²SCAN+rVV10's energies, in the same gap, has (0/−1) shallow, about 0.1 eV from the valence-band top by a hydrogen-like model.", "At a charge of 0, with one unpaired electron and 60% of the atoms' spin on four Mo, one Nb and two W, it has 6 Se at 2.58 Å, where W had 6 Se at 2.53 Å. At a charge of −1, it has 6 Se at 2.58 Å, where W had 6 Se at 2.53 Å.", "At a charge of 0 a carrier has a wide orbital, which in so small a cell gains up to 0.13 eV too much by exchange with itself, so it may be bound that much less.", "The remaining notes are on the crystal's structure and ground state.", "Another structure of this formula, one from the Materials Project in space group P-6m2, lies 5 meV per atom below the crystal.", "At its size, the gap in r²SCAN+rVV10 is typically 20 to 40% too narrow, by our tests, and can be under half the real one."]}, "run_times": {"this_property": ["Our DFT code, r²SCAN single point, 2 runs (6 atoms): 8 s (80 k-points) and 12 s (360 k-points) on 4 vCPUs (AMD EPYC).", "Our DFT code, r²SCAN single point with band energies, 4 runs (6 atoms): from 9 s (80 k-points, bands at 10 k-points) to 15 s (80 k-points, bands at 100 k-points) on 4 vCPUs (AMD EPYC), summing to 47 s.", "Our DFT code, HSE06 single point with band energies (6 atoms, 144 k-points, bands at 4 k-points): 81 s on 16 vCPUs (AMD EPYC).", "Our DFT code, r²SCAN DFPT Γ-point phonons, permittivity and Born charges with their ground state (6 atoms, 144 k-points, further k-points of its own for the field's response): 37 s on 16 vCPUs (AMD EPYC).", "pydefect, finite-size charge corrections, 8 runs: 2 to 3 s each on 4 vCPUs, summing to 17 s.", "Its runs, timed or not, include those on the perfect crystal, and the semilocal search for the defect's structures."]}}